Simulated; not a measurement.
{"formula": "Ca3Zn2In9", "space_group": "Immm", "property": "Bader charges", "method": {"name": "r²SCAN, with Bader's analysis of the density", "program": "our DFT code", "known_error": "In our tests on over 100 crystals, our DFT code's and VASP's mean charges of an element differed by 0.01 e in the median, and by about 0.3 e at most, in perchlorates, where our DFT code's match a calculation with all the electrons."}, "notes": ["Sites are numbered by element in the order of the structure's list, and are given only where an element's atoms differ by 0.05 e or more.", "A Bader charge is not an oxidation state: in a salt it's usually smaller, and in an alloy it also counts how the atoms share the space.", "Our own script averages the atoms' charges, and gives any maximum of the density on a bond between two like atoms of a non-metal or metalloid to those atoms.", "Electrons between the atoms, as in an electride, count as an atom's unless the density has a maximum there."], "values": {"mean_charges_e": {"Ca": 1.36, "Zn": -0.26, "In": -0.4}, "charges_of_unlike_sites_e": {"In1": -0.24, "In2": -0.31, "In3": -0.52}, "mean_basin_volumes_Å3": {"Ca": 15.8, "Zn": 20.6, "In": 28.9}}, "structure": {"cell": {"a": 4.696, "b": 10.998, "c": 13.518}, "sites": [["Ca", "2a", 0, 0, 0], ["Ca", "4i", 0, 0, 0.3063], ["Zn", "4h", 0, 0.1775, 0.5], ["In", "2d", 0.5, 0, 0.5], ["In", "8l", 0, 0.2867, 0.1458], ["In", "8l", 0, 0.3692, 0.3575]], "relaxed_in": "r²SCAN", "starting_structure": "a calculated one from the Alexandria database"}, "ground_state": {"method": "r²SCAN", "program": "our DFT code", "energy_above_hull_meV_per_atom": 55, "magnetic_order": "none"}, "run_times": {"this_property": ["Our DFT code, r²SCAN single point with Bader charges (14 atoms, 288 k-points): 27 s on 16 vCPUs (Intel Xeon)."]}}